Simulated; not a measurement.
{"formula": "SrY2O4", "space_group": "Pnma", "property": "core-level binding energy in X-ray photoemission", "of": {"line": "Sr 3d5/2"}, "method": {"name": "HSE06 without the valence electrons' spin–orbit coupling, with a core electron taken out of one atom in a supercell of 84 atoms, and the valence electrons relaxed (ΔSCF)", "program": "dft", "known_error": "In our tests without moments, this calculation in HSE06 put 15 measured lines of elements past Ti too low by 0.4 to 2.8 eV, so only differences between one element's crystals should be set against measurements."}, "notes": ["The hole leaves the supercell charged. The DFT code adds 0.49 eV for its periodic images, with the electrons' permittivity of 3.8 to 3.9 that it gives in r²SCAN.", "Counted from the valence band's top, an energy tells as much of that top as of the atom's charge, and a spectrum that is counted from the Fermi level would lie higher.", "The energies are the calculation's own, with no measured line to set their scale. In the supercell, the DFT code's search for a lower state of the electrons was off. Satellites, vibrations and surfaces are left out.", "The remaining notes are on the crystal's structure and ground state.", "The gap in r²SCAN is typically 20 to 30% too narrow, by our tests."], "structure": {"cell": {"a": 10.073, "b": 3.409, "c": 11.921}, "sites": [["Sr", "4c", 0.2472, 0.25, 0.1496], ["Y", "4c", 0.0769, 0.25, 0.3879], ["Y", "4c", 0.0771, 0.25, 0.8895], ["O", "4c", 0.075, 0.25, 0.5774], ["O", "4c", 0.2886, 0.25, 0.825], ["O", "4c", 0.3743, 0.25, 0.5199], ["O", "4c", 0.4855, 0.25, 0.2839]], "relaxed_in": "r²SCAN", "starting_structure": "a measured one from the Crystallography Open Database"}, "values": {"binding_energy_from_the_valence_band_top_eV": 129.61, "counted_from": "the valence band's top"}, "ground_state": {"method": "r²SCAN", "program": "dft", "energy_above_hull_meV_per_atom": 0, "magnetic_order": "none"}, "notes_on_the_results": {"notes": ["The same calculation in plain r²SCAN gives 131.66 eV. Part of that difference is the core's own, and alike in all of the element's crystals."]}, "run_times": {"this_property": ["HSE06 single point (28 atoms, 12 k-points): 51 s on 16 vCPUs (AMD EPYC).", "r²SCAN DFPT permittivity and Born charges with their ground state (28 atoms, 24 k-points, 24-point k-mesh for the field's response in a reduced basis): 5.2 min on 16 vCPUs (AMD EPYC).", "pydefect, image-charge correction: 2 s on 4 vCPUs (AMD EPYC).", "HSE06 ΔSCF core-level binding energy from a ground state and a spin-polarised core-hole run (84 atoms, 4 k-points): 15 min on 32 vCPUs (AMD EPYC).", "r²SCAN single point (28 atoms, 12 k-points): 16 s on 4 vCPUs (Intel Xeon).", "r²SCAN ΔSCF core-level binding energy from a ground state and a spin-polarised core-hole run (84 atoms, 4 k-points): 57 s on 16 vCPUs (AMD EPYC).", "Together these used 9.9 vCPU-hours."]}}